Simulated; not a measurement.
{"material": "amorphous Sn₇₅W₁₃In₁₂ oxide", "nominal_atomic_percent": {"In": 3.91, "O": 67.43, "Sn": 24.43, "W": 4.23}, "how_its_cells_were_made": "The learned potential PET-MAD-S 1.6 cooled 6 melts of about 99 atoms (starting temperature 3400 to 3800 K) at 76 to 83 K/ps, with its pressure corrected to DFT's, to 45% of their starting temperature, and then to 300 K in a few ps. VASP, in r²SCAN+rVV10 without spin, then relaxed each glass's atoms and volume at 0 K. Springs kept the hot anions from pairing. So fast a quench leaves more disorder than a real glass has, and the composition may really crystallise or unmix.", "cell": "Number 6 of 6. One cell's values scatter about the glass's.", "atoms_in_the_cell": {"In": 4, "O": 68, "Sn": 25, "W": 4}, "structure": {"method": "A learned potential's quench, last relaxed in r²SCAN+rVV10 by our DFT code.", "cubic_cell_side_angstrom": 10.896, "positions_angstrom": {"In": [[7.13, 8.01, 2.82], [8.54, 3.93, 6.65], [1.21, 10.4, 0.64], [1.66, 4.05, 5.16]], "O": [[2.46, 8.66, 8.7], [10.76, 4.33, 3.88], [6.05, 6.75, 0.14], [2.99, 7.09, 0.31], [8.23, 10.32, 6.55], [10.09, 1.84, 3.39], [8.73, 5.57, 5.23], [8.51, 7.8, 7.0], [1.8, 6.14, 4.59], [6.1, 2.08, 0.05], [10.16, 10.67, 10.35], [10.75, 2.71, 9.47], [8.53, 8.58, 9.26], [5.27, 8.92, 9.4], [8.98, 6.69, 10.85], [5.78, 6.79, 4.33], [2.88, 10.6, 6.72], [8.54, 1.98, 5.86], [4.92, 3.31, 2.65], [5.91, 8.33, 6.88], [0.46, 8.48, 0.08], [4.49, 0.83, 9.25], [7.56, 0.12, 9.41], [8.47, 1.2, 1.51], [9.91, 4.11, 1.1], [8.07, 8.11, 4.59], [0.38, 8.99, 6.94], [10.76, 7.75, 4.77], [3.24, 2.32, 0.71], [4.03, 4.76, 5.31], [6.96, 2.28, 3.94], [10.73, 0.64, 7.6], [5.48, 8.81, 1.9], [3.39, 10.07, 1.03], [3.46, 8.5, 3.52], [1.33, 1.82, 4.89], [10.75, 10.17, 2.21], [5.01, 1.86, 5.38], [2.24, 3.82, 9.09], [2.83, 2.83, 6.66], [3.22, 7.67, 6.15], [1.87, 0.47, 9.75], [7.53, 4.49, 10.44], [0.72, 1.69, 1.09], [4.32, 6.12, 8.44], [2.35, 3.44, 3.13], [1.96, 5.3, 7.05], [8.38, 9.33, 1.72], [7.37, 4.1, 2.08], [4.49, 4.59, 0.18], [10.77, 3.44, 6.53], [0.17, 6.61, 2.14], [7.1, 6.16, 8.16], [1.74, 4.43, 0.91], [0.33, 5.95, 9.71], [7.88, 10.7, 3.79], [5.5, 10.15, 4.47], [8.03, 2.46, 8.42], [3.15, 0.35, 3.64], [3.77, 5.75, 2.55], [5.41, 0.53, 2.05], [10.23, 10.65, 4.72], [10.65, 6.34, 7.29], [8.38, 6.34, 2.44], [9.26, 4.69, 8.45], [5.34, 3.63, 8.53], [6.06, 0.39, 7.22], [6.57, 4.56, 6.04]], "Sn": [[1.47, 10.28, 8.05], [4.44, 0.81, 0.29], [5.56, 3.63, 4.6], [10.02, 6.19, 3.77], [9.41, 1.18, 9.14], [0.47, 3.19, 2.37], [9.53, 9.03, 5.71], [9.39, 8.86, 0.13], [1.22, 7.2, 6.29], [6.73, 2.18, 1.94], [4.16, 8.12, 7.87], [3.13, 1.21, 5.53], [1.63, 2.43, 10.34], [6.95, 0.71, 5.41], [1.12, 6.56, 0.47], [4.61, 8.11, 0.25], [7.12, 6.72, 5.92], [6.23, 1.71, 8.84], [10.47, 1.51, 5.72], [5.9, 5.36, 9.59], [3.65, 4.33, 7.64], [9.09, 6.67, 8.64], [7.1, 9.53, 8.07], [3.76, 6.65, 4.41], [0.39, 4.52, 8.28]], "W": [[4.36, 10.02, 3.13], [3.55, 4.22, 1.65], [9.35, 0.24, 2.81], [8.44, 5.1, 0.97]]}}, "density": {"method": "The volume that VASP's r²SCAN+rVV10 gave after the learned potential's quench.", "known_error": "It was 4% from the measured density (root mean square) in 45 oxide glasses and dense films.", "g_per_cm3": 6.74}, "thermal_conductivity": {"method": "Calculated by the harmonic theory of Allen and Feldman, in r²SCAN+rVV10 without spin, by our plane-wave PAW DFT code. That relaxed the cell's atoms again at its volume, to 0.003 eV/Å, and found its force constants by perturbation theory, at 500 eV and Γ. They were interpolated to 4×4×4 wavevectors, with the long-ranged forces of the Born charges. A mode's diffusivity sums its couplings to the others by the heat flux, and we gave that sum's delta function a Gaussian's standard deviation of 1.1 meV, which is four spacings of the lower half of the modes. The modes have Bose–Einstein statistics, and the structure is frozen at every temperature. Anharmonicity, the long free paths of sound waves, any electrons' heat and a film's interfaces are left out.", "known_error": "It usually reads low, and it failed its check on films. For about 55 bulk oxide glasses at room temperature, it gave a median 0.8 of the measured value, and 0.65 to 1.1 for eight in ten. About a quarter of those were measured as diffusivities, which we multiplied by our own heat capacities. For 19 oxide and nitride films the median was 0.8 too, but that range was 0.5 to 1.6, and it predicted the changes between one laboratory's films no better than assuming none. In–Zn and In–Ga–Zn oxides read 0.45 to 0.75, and no oxide of Hf or Zr could be checked. Other temperatures are nearly unchecked, and the cold values can be much lower still, as Si₃N₄'s was at 100 K.", "at_300_k_w_per_m_k": 0.784, "along_x_y_and_z_at_300_k_w_per_m_k": [0.814, 0.798, 0.741], "by_temperature_w_per_m_k": {"100 K": 0.426, "150 K": 0.567, "200 K": 0.665, "250 K": 0.735, "300 K": 0.784, "400 K": 0.847, "500 K": 0.882, "600 K": 0.903}}, "dielectric_response": {"method": "Perturbation theory in r²SCAN+rVV10 by our DFT code, on a shifted 2×2×2 mesh, with the ions' part from the harmonic modes at Γ. One soft mode can dominate that part in a cell.", "known_error": "These weren't themselves checked against measurements. In 356 oxide cells both constants were a median 2% above those of a method in VASP, whose static constant erred by about 25% against measured oxides. That one was 1.6 to 1.8 times too high for five of nine films with much La or Zr, and only 0.4 to 0.6 of the four highest measured constants, those of Nb₂O₅, SrTa₂O₆, LaLuO₃ and a bismuth borate.", "electronic_dielectric_constant": 4.43, "static_dielectric_constant": 15.9, "mean_born_charges_e": {"In": 3.53, "O": -2.12, "Sn": 4.23, "W": 6.02}}, "run_times": ["r²SCAN+rVV10 relaxation, perturbation theory with a field and Allen–Feldman sums in our DFT code (101 atoms): 711 s on 16 vCPUs (AMD EPYC)."]}